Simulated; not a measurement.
{"formula": "MgCdZn2Te4", "space_group": "I-42m", "property": "point defect", "of": {"defect": "Mg vacancy"}, "method": {"name": "DD-RSH-CAM supercell at one k-point, with the atoms held where r²SCAN+rVV10 left them after a search in PBEsol, and corrected for its size", "program": "VASP 6.6.1, with our DFT code for the band gap and the permittivities, and pydefect 0.10.1 for the correction"}, "notes": ["Charges from +4 to −2 were calculated, in a supercell of 48 atoms whose images lie 11.7 Å apart. There, at one mean-value k-point, away from Γ, VASP relaxed 33 defect structures with PBEsol, and then, with r²SCAN+rVV10, the best at each charge that the defect held. A relaxation stops, often at its first step in the second functional, once it is predicted to gain under 4 meV more in the first or 8 meV in the second, and that gain is counted. One that runs out of steps may have up to 50 meV left. The size correction (after Kumagai and Oba) uses a static permittivity of 9.5 to 9.6 by axis.", "VASP then ran DD-RSH-CAM on six of the defect's structures and on the perfect cell, with the atoms held. Those are the states that were stable in r²SCAN or might become so, and the hybrid hasn't tested any other charge. The valence-band top is the perfect cell's highest level, moved by r²SCAN's step from its k-point to the true top, and the gap of 2.7 eV is DD-RSH-CAM's by our DFT code. These values leave out spin–orbit coupling, which narrows the ground state's gap by 0.27 eV. DD-RSH-CAM's share of exact exchange falls from 100% at short range to 14% at long range, which is the inverse of the crystal's electronic permittivity, and is half way between at 0.4 Å.", "The remaining notes are on the crystal's structure and ground state.", "The gap in r²SCAN+rVV10 is typically 20 to 30% too narrow, by our tests.", "With spin–orbit coupling a gap in r²SCAN+rVV10 is usually too narrow, so it needn't be nearer the real one than the gap without."], "caution": "Some of these results are doubtful; see the notes after them.", "structure": {"cell": {"a": 6.249, "c": 12.684}, "sites": [["Mg", "2a", 0, 0, 0], ["Cd", "2b", 0, 0, 0.5], ["Zn", "4d", 0, 0.5, 0.25], ["Te", "8i", 0.2469, 0.2469, 0.134]], "relaxed_in": "r²SCAN+rVV10", "starting_structure": "a calculated one from the Alexandria database"}, "values": {"host_band_gap_eV": 2.73, "stable_charges": [3, 2, 0, -1, -2], "further_charges_may_be_stable": true, "transition_levels": [{"charges": "+3/+2", "above_valence_band_eV": 0.17, "below_conduction_band_eV": 2.57}, {"charges": "+2/0", "above_valence_band_eV": 0.32, "below_conduction_band_eV": 2.42}, {"charges": "0/-1", "above_valence_band_eV": 0.86, "below_conduction_band_eV": 1.87}, {"charges": "-1/-2", "above_valence_band_eV": 0.95, "below_conduction_band_eV": 1.78}]}, "ground_state": {"method": "r²SCAN+rVV10", "program": "our DFT code", "energy_above_hull_meV_per_atom": 17, "magnetic_order": "none"}, "notes_on_the_results": {"notes": ["As the Fermi level rises through the gap, the defect's charge goes from +3 to +2, then 0, then −1, then −2. (+3/+2) lies 0.17 eV above the valence-band top and 2.57 eV below the conduction-band bottom. (+2/0) lies 0.32 eV above the valence-band top and 2.42 eV below the conduction-band bottom. It takes more than one electron at once, and there the charge +1 lies at most 0.32 eV higher (which is what a free hole adds to the charge of 0), so the size of any negative U isn't known. (0/−1) lies 0.86 eV above the valence-band top and 1.87 eV below the conduction-band bottom. (−1/−2) lies 0.95 eV above the valence-band top and 1.78 eV below the conduction-band bottom.", "Counting from the valence-band top, the study from r²SCAN+rVV10's energies, in HSE06's gap of 2.2 eV, has (+2/0) at 0.07 eV; (0/−1) unsettled at 0.34 eV; (−1/−2) at 0.84 eV. That puts (+2/0) 2.16 eV and (−1/−2) 1.40 eV below HSE06's conduction-band bottom. That study's energy at a charge of −1 isn't plain r²SCAN's, whose self-interaction tends to spread a carrier. The trapped hole's energy is taken from its orbital, as calculated in the same structure without that carrier.", "At a charge of −2, its 4 nearest Te (at first 2.77 Å away) move about 0.25 Å inwards. At a charge of −1, with one unpaired electron and 68% of the atoms' spin on two Te, its 4 nearest Te (at first 2.77 Å away) move about 0.25 Å inwards. At a charge of 0, its 4 nearest Te (at first 2.77 Å away) move by 0.2 to 0.6 Å inwards, and two Te have formed a bond of 2.89 Å. At a charge of +2, one Te atom nearby moves 3.3 Å, into the empty site, and then has 3 Te at 2.86 to 3.03 Å. At a charge of +3, with one unpaired electron and 65% of the atoms' spin on two Te, one Te atom nearby moves 2.8 Å, into the empty site, and then has 3 Te at 2.82 to 3.02 Å.", "With self-interaction taken out, the study in r²SCAN traps a hole 0.84 eV from the valence-band top, at a charge of −1. Methods can differ by half an eV or more on such a carrier, even on one structure.", "At a charge of 0 or above, the vacancy's holes can bond the anions around it in many ways. So further starting structures brought those anions together, or moved one towards the empty site. The most promising new structures, if any, were also relaxed in r²SCAN+rVV10, and count where it finds them clearly lower. A still lower one isn't ruled out. That near the valence-band top, and at so high a charge, (+3/+2) may not lie in the gap at all, given the error of the correction for the cell's size.", "At a charge of +2 and +3 it has in effect become Te on Mg's site beside a vacancy of Te. No barrier to that change was calculated, so a plain vacancy may persist, with other levels. Only the nearest neighbours are listed, so longer bonds may be left out.", "The charge −1 is stable by only 0.04 eV, which is within this method's error, so it may not be stable at all."], "on_the_method": {"known_error": "This sort of defect wasn't checked systematically, but donors' levels deeper than 0.1 eV were 0.4 eV from measured ones on average, and anion vacancies' 0.2 eV."}}, "run_times": {"this_property": ["Our DFT code, r²SCAN DFPT permittivity and Born charges with their ground state (8 atoms, 75 k-points, 6×6×6 k-mesh for the density and further k-points of its own for the field's response): 36 s on 16 vCPUs (AMD EPYC).", "Our DFT code, RPA@r²SCAN dielectric matrix at one q-point with its ground state (8 atoms, 4 k-points, 1,033 empty bands, 150 eV screening cutoff): 27 s on 16 vCPUs (AMD EPYC).", "Our DFT code, DD-RSH-CAM single point (8 atoms, 75 k-points): 55 s on 16 vCPUs (AMD EPYC).", "Our DFT code, DD-RSH-CAM's screened stand-in single point with band energies (8 atoms, 75 k-points, bands at 3 k-points): 1.8 min on 16 vCPUs (AMD EPYC).", "Our DFT code, r²SCAN single point, 2 runs (8 atoms): 4 s (36 k-points) and 11 s (147 k-points) on 4 vCPUs.", "Our DFT code, r²SCAN single point with band energies, 2 runs (8 atoms, 36 k-points): 6 s (bands at 17 k-points) and 15 s (bands at 39 k-points) on 4 vCPUs (AMD EPYC).", "Our DFT code, HSE06 single point with band energies (8 atoms, 75 k-points, bands at 3 k-points): 95 s on 16 vCPUs (AMD EPYC).", "Our DFT code, r²SCAN single point with band energies (8 atoms, 75 k-points, bands at 4 k-points): 10 s on 4 vCPUs (AMD EPYC).", "Our DFT code, r²SCAN DFPT Γ-point phonons, permittivity and Born charges with their ground state (8 atoms, 75 k-points, 6×6×6 k-mesh for the density and further k-points of its own for the field's response): 44 s on 16 vCPUs (AMD EPYC).", "pydefect, finite-size charge corrections, 42 runs: 2 to 6 s each on 4 vCPUs (AMD EPYC), summing to 1.9 min.", "Its runs, timed or not, include those on the perfect crystal, and the semilocal search for the defect's structures."]}}